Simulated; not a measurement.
{"formula": "Cu2CdGeTe3Se", "space_group": "Cm", "property": "Bader charges", "method": {"name": "r²SCAN+rVV10, with Bader's analysis of the density", "program": "our DFT code", "known_error": "In our tests on over 100 crystals, our DFT code's and VASP's mean charges of an element differed by 0.01 e in the median, and by about 0.3 e at most, in perchlorates, where our DFT code's match a calculation with all the electrons."}, "notes": ["A Bader charge is not an oxidation state: in a salt it's usually smaller, and in an alloy it also counts how the atoms share the space.", "Our own script averages the atoms' charges, and gives any maximum of the density on a bond between two like atoms of a non-metal or metalloid to those atoms.", "The values leave out spin–orbit coupling.", "The remaining notes are on the crystal's structure and ground state.", "r²SCAN+rVV10 puts Cu's and Ag's filled d levels too high, so such a compound's gap is typically 0.6 to 1.1 eV too narrow, and can close.", "With spin–orbit coupling a gap in r²SCAN+rVV10 is usually too narrow, so it needn't be nearer the real one than the gap without."], "values": {"mean_charges_e": {"Cu": 0.26, "Cd": 0.63, "Ge": 0.55, "Te": -0.35, "Se": -0.65}, "mean_basin_volumes_Å3": {"Cu": 16.5, "Cd": 23.3, "Ge": 20.0, "Te": 36.1, "Se": 29.4}}, "structure": {"cell": {"a": 8.552, "b": 8.569, "c": 7.204, "beta": 125.82}, "sites": [["Cu", "4b", 0, 0.2371, 0], ["Cd", "2a", 0.4844, 0, 0.4763], ["Ge", "2a", 0.0068, 0, 0.4819], ["Te", "2a", 0.628, 0, 0.2081], ["Te", "4b", 0.1345, 0.2369, 0.7635], ["Se", "2a", 0.0988, 0, 0.2198]], "relaxed_in": "r²SCAN+rVV10", "starting_structure": "a calculated one from the Open Quantum Materials Database"}, "ground_state": {"method": "r²SCAN+rVV10", "program": "our DFT code", "energy_above_hull_meV_per_atom": 25, "magnetic_order": "none"}, "run_times": {"this_property": ["Our DFT code, r²SCAN+rVV10 single point with Bader charges (8 atoms, 180 k-points): 41 s on 4 vCPUs (AMD EPYC)."]}}